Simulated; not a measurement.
{"formula": "Y4Mg5Ni2", "space_group": "P2/m", "property": "plasma frequency and Fermi velocity", "method": {"name": "r²SCAN", "program": "The DFT code and BoltzTraP2 26.3.1", "known_error": "In our tests on 28 metals, its plasma frequencies missed the measured ones by 13% in the median and were mostly too high, most of all in the magnets Fe and FeSn, at 1.7 and 2.6 times the measured."}, "notes": ["BoltzTraP2 interpolated the bands from 4239 irreducible k-points. The sums over the Fermi surface are at 300 K, without spin–orbit coupling. The plasma frequency is Drude's, unscreened. All electrons are taken to have one mean free path λ, which isn't calculated. Correlations that make electrons heavier are left out."], "values": {"plasma_frequency_eV": 3.15, "rms_fermi_velocity_1e5_m_per_s": 3.71, "resistivity_times_mean_free_path_1e-16_ohm_m2": 20.4, "lowest_plasma_frequency_eV": 2.93, "highest_plasma_frequency_eV": 3.49, "resistivity_times_mean_free_path_along_best_axis_1e-16_ohm_m2": 17.5, "resistivity_times_mean_free_path_along_worst_axis_1e-16_ohm_m2": 23.3}, "structure": {"cell": {"a": 7.91, "b": 3.534, "c": 9.637, "beta": 93.28}, "sites": [["Y", "2m", 0.2936, 0, 0.5504], ["Y", "2m", 0.3367, 0, 0.1609], ["Mg", "1b", 0, 0.5, 0], ["Mg", "2n", 0.046, 0.5, 0.3264], ["Mg", "2n", 0.3164, 0.5, 0.8491], ["Ni", "2n", 0.4397, 0.5, 0.3652]], "relaxed_in": "r²SCAN", "starting_structure": "a calculated one from the Alexandria database"}, "ground_state": {"method": "r²SCAN", "program": "dft", "energy_above_hull_meV_per_atom": 44, "magnetic_order": "none"}, "notes_on_the_results": {"notes": ["The plasma frequency is 3.49 eV along b, 3.00 at 18° from the normal to the bc plane and 2.93 at 18° from c, with a root mean square of 3.15. On their own k-mesh, these sums have 0.67 states per eV and atom at the Fermi level.", "The resistivity times λ is 17.5 × 10⁻¹⁶ Ω m² along b, 21.1 at 20° from the normal to the bc plane and 23.3 at 20° from c, with a harmonic mean of 20.4."]}, "run_times": {"this_property": ["r²SCAN single point with band energies, 12 runs (11 atoms, 160 k-points): from 13 s (bands at 217 k-points) to 55 s (bands at 1,413 k-points) on 16 vCPUs (AMD EPYC), summing to 5.2 min.", "BoltzTraP2, band interpolation and Boltzmann transport, 4 runs (11 atoms): from 3 s (9 bands, 84 irreducible k-points) to 13 s (10 bands, 1,540 irreducible k-points) on 4 vCPUs (Intel Xeon), summing to 23 s.", "BoltzTraP2, band interpolation and Boltzmann transport (11 atoms, 10 bands, 4,239 irreducible k-points): 39 s on 32 vCPUs (AMD EPYC).", "Together these used 1.8 vCPU-hours."]}}